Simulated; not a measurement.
{"formula": "Ba2Cr2OSe2F2", "space_group": "I4/mmm", "property": "altermagnetism and spin splitting", "method": {"name": "r²SCAN", "program": "The DFT code and BoltzTraP2 26.3.1", "known_error": "Its classing of a given order agreed with a second analysis for all 137 antiferromagnets in our tests, and r²SCAN overstated the largest splitting by 40% in the one metal that we set against photoemission (Yang et al., arXiv:2405.12575)."}, "notes": ["These values belong to the calculated collinear order, which may well not be the real one, and another order would have others.", "In the calculated order, spins are opposed in all of the Cr–Cr pairs at 2.95 Å and in none at 4.17 Å. The real crystal's pattern can be another.", "The remaining notes are on the crystal's structure and ground state.", "Without a U, r²SCAN can turn an insulating oxide or halide with moments into a metal.", "r²SCAN can give a metal moments that are too large, or that the real one lacks, and can choose the wrong order.", "r²SCAN puts the magnetic metals Cr, Fe and Co too low in energy beside many of their compounds, so this crystal's energy above the hull may be too high."], "structure": {"cell": {"a": 4.17, "c": 20.024}, "sites": [["Ba", "4e", 0, 0, 0.1705], ["Cr", "4c", 0, 0.5, 0], ["O", "2a", 0, 0, 0], ["Se", "4e", 0, 0, 0.4099], ["F", "4d", 0, 0.5, 0.25]], "relaxed_in": "r²SCAN", "starting_structure": "a calculated one from the Open Quantum Materials Database"}, "values": {"is_altermagnet": true, "largest_spin_moment_within_a_sphere_μB": 3.03, "wave_type": "d", "mean_splitting_in_the_top_1_eV_of_filled_states_eV": 0.113, "mean_splitting_in_the_bottom_1_eV_of_empty_states_eV": 0.38, "largest_splitting_in_those_filled_states_eV": 0.505, "largest_spin_polarisation_of_a_current_percent": 10, "is_clearly_below_other_sorts_of_order": false, "best_other_order_less_best_altermagnet_meV_per_magnetic_atom": 0.0}, "ground_state": {"method": "r²SCAN", "program": "dft", "energy_above_hull_meV_per_atom": 52, "magnetic_order": "antiferromagnetic"}, "notes_on_the_results": {"notes": ["It is an altermagnet, of d-wave type. No translation or inversion takes one spin's atoms to the other's, but a fourfold rotation does. So the two spins' bands are split, with a sign that changes across two surfaces through Γ. Of the orders that were searched, the best that isn't an altermagnet lies within 4 meV per Cr of it, which is too close to rank. The two oppose about the same shares of the near pairs of spins, so a list of orders by those shares may show them as one. An order that alternates from cell to cell is no altermagnet. For each of the 3 distinct ways to double the cell, the one that is most like this order was also run, with no atom moved from this order's own relaxed structure. The lowest of those, which alternates across the (001) planes, lies within 4 meV per Cr of it, which is too close to rank. The energy that is given for the best other order counts the lowest of the doubled cells too.", "The splittings leave out spin–orbit coupling, and are between each band and the same band of the other spin at its k-point. A mean splitting is over a mesh of 1,009 k-points that is skewed to keep off the planes where symmetry allows no splitting. The largest splitting found in the top 1 eV of the filled states is 0.50 eV, between −0.61 and −0.10 eV from the Fermi level, at a point near k = (0.25, 0, 1). Bands are paired in order of energy, which understates a splitting where they cross. By BoltzTraP2, at 300 K and with one relaxation time for both spins, a current is polarised by up to 10%, one way along [0 1 0] and the other way along [1 0 0]. Here k is in the reciprocal axes of the conventional cell."]}, "run_times": {"this_property": ["r²SCAN single point with band energies (9 atoms, 576 k-points, bands at 504 k-points, spin-polarised): 32 s on 16 vCPUs (AMD EPYC).", "BoltzTraP2, band interpolation and Boltzmann transport for one spin (9 atoms, 2 bands, 711 irreducible k-points): 5 s on 16 vCPUs (Intel Xeon).", "r²SCAN single point, 4 runs (spin-polarised): from 18 s (9 atoms, 392 k-points) to 34 s (18 atoms, 196 k-points) on 16 vCPUs (AMD EPYC), summing to 94 s.", "Together these used 35 vCPU-minutes."]}}